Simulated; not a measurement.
{"formula": "BaBr2", "space_group": "Pnma", "property": "an insulator's quasiparticle gap, as photoemission measures it", "method": {"name": "G₀W₀, starting from the crystal as relaxed in r²SCAN+rVV10", "program": "dft", "settings": {"start": "r²SCAN"}, "as_run": ["G₀W₀ from r²SCAN, by the DFT code, on the structure that r²SCAN+rVV10 relaxed in the DFT code, with the screening's full dependence on frequency and without spin–orbit coupling or phonons."], "by_quantity": ["band gap, least direct gap: G₀W₀ from r²SCAN"], "in_general": "One step of many-body perturbation theory corrects a starting functional's band edges for screened exchange and correlation. Excitons, phonons and spin–orbit coupling, which usually lower absorption edges, are left out. Started from r²SCAN it averaged 0.1 eV above 24 simple solids' measured gaps, and started from HSE06 0.3, scattering by 0.2. From r²SCAN, shallow filled d levels left gaps too narrow, by 1.4 eV in CuCl and 0.5 in ZnO, probably partly because our basis is incomplete. The DFT code calculates the quasiparticle levels. Our own scripts extrapolate them in plane waves and k-points, interpolate the corrections onto the crystal's denser bands, and for heavy atoms may estimate spin–orbit coupling from its effect in r²SCAN."}, "notes": ["G₀W₀ from r²SCAN, by the DFT code, on the structure that r²SCAN+rVV10 relaxed in the DFT code, with the screening's full dependence on frequency and without spin–orbit coupling or phonons."], "structure": {"cell": {"a": 8.229, "b": 4.934, "c": 9.921}, "sites": [["Ba", "4c", 0.2481, 0.25, 0.1198], ["Br", "4c", 0.0295, 0.25, 0.8294], ["Br", "4c", 0.1436, 0.25, 0.4313]], "relaxed_in": "r²SCAN+rVV10", "starting_structure": "a measured one from the Crystallography Open Database"}, "values": {"band_gap_by_G₀W₀_from_r²SCAN_in_eV": 6.78, "least_direct_gap_by_G₀W₀_from_r²SCAN_in_eV": 6.78, "excess_of_the_least_direct_gap_over_the_band_gap_by_G₀W₀_from_r²SCAN_in_eV": 0}, "notes_on_the_results": {"notes": ["Band gap by G₀W₀: 6.78 eV, direct, at Γ. Other k-points, in another valley or along a flat band, lie so near an edge in energy that whether the gap is direct is too close to tell. Taken at face value, the valence band is 0.02 eV lower at a point near k = (0.29, 0.19, 0.06) than at Γ. Here k is in the reciprocal axes of the conventional cell.", "In r²SCAN without rVV10, G₀W₀'s two edge states lie 4.72 eV apart. With bare exact exchange in place of r²SCAN's exchange and correlation they would lie 12.0 eV apart, so screening takes back 5.2 eV. The quasiparticles' weights Z are 0.81 at the top and 0.84 at the bottom.", "Convergence: 16 k-points, with the screening and the empty bands cut off at 100 eV, give an unconverged 6.34 eV. Extrapolating the mesh, from 8 and 16 points, changes that by +0.01 eV. Extrapolating the basis, by runs with harder PAW files and cutoffs of up to 260 eV on a coarser mesh, and by a remainder that is fitted to higher cutoffs in small cells, changes it by +0.42 eV. The numerical error is about ±0.07 eV, mostly from the basis.", "Spin–orbit coupling narrows r²SCAN's gap by 0.16 eV, and with its effect on each edge G₀W₀ would give about 6.61 eV."], "on_the_method": {"caveats": ["The numerical error is about ±0.07 eV, mostly from the basis."], "uncertainty_of_the_calculation": {"band gap": "0.07 eV"}}}, "run_times": {"this_calculation": ["G₀W₀@r²SCAN quasiparticle energies with their ground state, 3 runs (12 atoms): from 12 s (2 k-points, 963 bands, 100 eV screening cutoff) to 42 s (8 k-points, 963 bands, 100 eV screening cutoff) on 4 vCPUs (AMD EPYC), summing to 75 s.", "G₀W₀@r²SCAN quasiparticle energies with their ground state, 2 runs (12 atoms): 40 s (2 k-points, 2,027 bands, 165 eV screening cutoff) and 47 s (16 k-points, 963 bands, 100 eV screening cutoff) on 16 vCPUs (AMD EPYC).", "G₀W₀@r²SCAN quasiparticle energies with their ground state (12 atoms, 2 k-points, 3,922 bands, 260 eV screening cutoff): 73 s on 60 vCPUs (AMD EPYC).", "r²SCAN+rVV10 single point with band energies (12 atoms, 24 k-points, bands at 2 k-points): 5 s on 4 vCPUs (AMD EPYC).", "r²SCAN single point, 2 runs (12 atoms): 6 s (24 k-points) and 9 s (108 k-points) on 4 vCPUs (AMD EPYC).", "r²SCAN single point with band energies (12 atoms, 24 k-points, bands at 54 k-points): 5 s on 16 vCPUs (AMD EPYC).", "r²SCAN single point with band energies (12 atoms, 24 k-points, bands at 14 k-points): 5 s on 4 vCPUs (AMD EPYC).", "r²SCAN+SOC single point with band energies (12 atoms, 24 k-points, with a search for the band edges over many further k-points): 37 s on 16 vCPUs (AMD EPYC).", "Together these used 1.9 vCPU-hours."]}}